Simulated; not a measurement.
{"formula": "Cu2AlSe2S", "space_group": "Cc", "property": "lattice thermal conductivity", "of": {"temperature_K": 300}, "method": {"name": "the phonons' Boltzmann equation with three-phonon, four-phonon and isotope scattering but none by electrons, and wave-like tunnelling between branches, on forces from r²SCAN", "program": "The DFT code, phono3py 4.13 and FourPhonon 1.3, with our own scripts for the force constants", "known_error": "In our test on six metals, against the lattice's part in published calculations that have the electrons' scattering, three came within 15% and three were about 2 to 4 times too high, and four carbides and nitrides that we checked for their high values were 4 to 9 times too high."}, "notes": ["Se and S are ordered here on sites with like surroundings, over which a real sample may mix them at random. The conductivity is the ordered model's. Scattering by disorder is left out, so the disordered alloy's may be several times lower, above all where it mixes unlike masses.", "The conductivity is a mean over directions, for the perfect lattice as it is at 0 K, whether or not that survives to this temperature.", "The force constants were fitted to the forces in 142 randomly displaced supercells, without the long-range forces of Born charges, which need a gap.", "In r²SCAN the crystal has no gap, or one of under 0.1 eV. Heat that electrons carry, which is most of a good metal's, is left out, and so is their scattering of phonons. In our test, InAs, InSb and black phosphorus, whose calculated gaps are under 0.1 eV, came within 13% of their measured conductivities. Cu, TiC and θ-TaN came within 15% of the lattice's part in published calculations that have that scattering, but W was 4 times as high. Al was about 2 to 3.5 times as high as published even without it. TiN, HfN, TaC and NbC, which were checked for their high values, were 4 to 9 times as high as published lattice parts.", "The strongest bonds set the cubic forces' share, which says little of a loosely held atom.", "The carriers' medians are weighted by the heat that each mode carries, and that of the free path needn't be the product of the other two. These medians follow whichever modes still carry the heat, so more scattering can raise them.", "Branches are counted from the lowest at each wavevector.", "The phonons' mesh has 810 wavevectors, and a listed mode's share of the heat is that of all its equivalent wavevectors together. The modes nearest Γ also stand for the longer waves that the mesh misses, so their shares, and those of the lowest frequencies, depend on the mesh.", "Tunnelling between branches is in the conductivity, and is left out of the shares of the heat and of the medians.", "An element's sites are numbered in the order in which the structure lists them.", "The heat capacity and the diffusivity too are the vibrations' alone.", "The supercells' electrons are smeared by 0.2 eV, which weakens any anomaly that comes from the Fermi surface.", "Wavevectors q are in the reciprocal axes of the conventional cell."], "caution": "Some of these results are doubtful; see the notes after them.", "structure": {"cell": {"a": 6.69, "b": 11.607, "c": 6.598, "beta": 109.79}, "sites": [["Cu", "4a", 0, 0.0831, 0], ["Cu", "4a", 0.0132, 0.2593, 0.5], ["Al", "4a", 0.0074, 0.4198, 0.0037], ["Se", "4a", 0.129, 0.0853, 0.381], ["Se", "4a", 0.1337, 0.2503, 0.8818], ["S", "4a", 0.1319, 0.4217, 0.3748]], "relaxed_in": "r²SCAN", "starting_structure": "a calculated one from the Open Quantum Materials Database"}, "values": {"conductivity_W_per_m_K": 8.0, "conductivity_by_axis_W_per_m_K": {"a": 8.2, "b": 7.7, "c": 8.4}, "principal_conductivities_W_per_m_K": [7.7, 7.9, 8.5], "isotopically_pure_conductivity_W_per_m_K": 8.1, "conductivity_in_100_nm_grains_W_per_m_K": 3.3, "conductivity_by_axis_within_one_100_nm_grain_W_per_m_K": {"a": 3.3, "b": 3.2, "c": 3.4}, "frequency_below_which_heat_is_carried_in_100_nm_grains_cm-1": {"50%": 47, "90%": 90}, "percent_of_heat_by_the_lowest_three_branches_in_100_nm_grains": 78, "lattice_thermal_diffusivity_mm2_per_s": 4.3, "isochoric_heat_capacity_MJ_per_m3_K": 1.89, "heat_carriers": {"median_free_path_nm": 200, "median_speed_km_per_s": 2.4, "median_lifetime_ps": 64, "percent_of_heat_capacity_that_carries_half_the_heat": 0.46}, "frequency_below_which_heat_is_carried_cm-1": {"50%": 34, "90%": 61}, "percent_of_heat_by_frequency_cm-1": {"0 to 20": 17, "20 to 30": 22, "30 to 40": 24, "40 to 50": 14, "50 to 60": 11, "60 to 70": 4, "70 to 80": 2, "80 to 90": 1, "over 90": 4}, "percent_of_heat_by_branch": {"1": 36, "2": 33, "3": 22, "4": 2, "5": 1, "6": 1, "7 to 36": 6}, "modes_that_carry_the_most_heat": [{"branch": 3, "at": "q = (0, 0, 1/9)", "equivalent_wavevectors": 2, "frequency_cm-1": 30, "speed_km_per_s": 4.9, "lifetime_ps": 120, "percent_of_heat": 2.9}, {"branch": 3, "at": "q = (0, 1/5, 0)", "equivalent_wavevectors": 2, "frequency_cm-1": 29, "speed_km_per_s": 5.0, "lifetime_ps": 110, "percent_of_heat": 2.7}, {"branch": 3, "at": "q = (0, 1/5, 1/9)", "equivalent_wavevectors": 4, "frequency_cm-1": 39, "speed_km_per_s": 4.6, "lifetime_ps": 64, "percent_of_heat": 2.3}, {"branch": 1, "at": "q = (0, 1/5, 1/9)", "equivalent_wavevectors": 4, "frequency_cm-1": 18, "speed_km_per_s": 2.8, "lifetime_ps": 180, "percent_of_heat": 2.2}, {"branch": 3, "at": "q = (1/9, 0, 0)", "equivalent_wavevectors": 2, "frequency_cm-1": 30, "speed_km_per_s": 5.0, "lifetime_ps": 92, "percent_of_heat": 2.2}, {"branch": 2, "at": "q = (0, 1/5, 0)", "equivalent_wavevectors": 2, "frequency_cm-1": 15, "speed_km_per_s": 2.6, "lifetime_ps": 320, "percent_of_heat": 2.1}, {"branch": 2, "at": "q = (0, 1/5, 1/9)", "equivalent_wavevectors": 4, "frequency_cm-1": 23, "speed_km_per_s": 2.7, "lifetime_ps": 170, "percent_of_heat": 2.1}, {"branch": 3, "at": "q = (1/9, 0, −1/9)", "equivalent_wavevectors": 2, "frequency_cm-1": 31, "speed_km_per_s": 4.5, "lifetime_ps": 100, "percent_of_heat": 2.0}], "heat_capacity_weighted_anharmonic_linewidth_percent_of_frequency": 1.6, "cubic_forces_at_classical_thermal_displacements_percent_of_harmonic": 22, "four_phonon_percent_of_heat_carrying_phonons_scattering": 13, "tunnelling_percent_of_conductivity": 2}, "ground_state": {"method": "r²SCAN", "program": "dft", "energy_above_hull_meV_per_atom": 13, "magnetic_order": "none"}, "notes_on_the_results": {"notes": ["Its phonons live so long that scattering by electrons, which is left out, may well dominate. So the conductivity may be several times too high, and fall too fast with temperature.", "The direction of the lowest principal value lies along b.", "The conductivity would be 16% higher without four-phonon scattering, and unchanged in the relaxation-time approximation.", "Our own correction for the longest sound waves, which phono3py's mesh samples poorly, gives 16% of the conductivity.", "The grains' walls are taken to scatter every phonon. The conductivity in grains includes 0.12 W/(m K) of tunnelling, which was calculated again with the walls' scattering added to the modes' widths. The values by axis within one grain include tunnelling.", "By the fitted force constants, the lowest optical mode at Γ is 59 cm⁻¹, moving the atoms mostly along b, with 51% of its kinetic energy on Cu (28% on Cu1 and 23% on Cu2) and 42% on Se (27% on Se1 and 15% on Se2); and the lowest mode of the waves that double the cell, at q = (0, 0, 1/2), is 46 cm⁻¹, with 46% of its kinetic energy on Se (23% on Se1 and 22% on Se2) and 44% on Cu (22% on Cu1 and 22% on Cu2). A mode can be low because its atoms are heavy, so these shares needn't show which atom is held most loosely.", "A separate calculation of its harmonic spectrum, by frozen waves, found no imaginary mode at its own wavevectors."]}, "run_times": {"this_property": ["Drawing of randomly displaced supercells: 2 s on 4 vCPUs (AMD EPYC).", "r²SCAN single point, 146 runs: from 15 s (36 atoms, 24 k-points) to 77 s (60 atoms, 24 k-points) on 16 vCPUs, summing to 84 min.", "phono3py and FourPhonon, phonon Boltzmann transport with three-phonon scattering and randomly sampled four-phonon processes, after a fit of force constants to given forces (12 atoms, 810 three-phonon q-points): 9.2 min on 16 vCPUs (Intel Xeon).", "Together these used 25 vCPU-hours."]}}